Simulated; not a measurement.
{"formula": "Li2CaPuO6", "space_group": "R-3", "property": "band gap", "method": {"name": "HSE06, without phonons or spin–orbit coupling, but for the values that name the coupling", "program": "dft", "known_error": "In our three tests on gaps that end in an empty f level, HSE06 without spin–orbit coupling lay 0 to 1.1 eV above the measured optical gap."}, "notes": ["HSE06's band edges were sought on its k-mesh, at points where the ground state's bands lie at or near their edges, and where its own levels pointed to a narrower gap. So a place that symmetry doesn't fix is usually taken from those bands, and is only rough.", "The change that spin–orbit coupling makes to the gap is from HSE06 made self-consistent with it.", "Coordinates of k are in the reciprocal axes of the conventional cell.", "The remaining notes are on the crystal's structure and ground state.", "The ground state's two gaps alone don't show whether spin–orbit coupling has inverted the bands."], "caution": "The crystal's structure or ground state is in some doubt; see the notes after the results.", "structure": {"cell": {"a": 5.263, "c": 15.829}, "sites": [["Li", "6c", 0, 0, 0.1923], ["Ca", "3a", 0, 0, 0], ["Pu", "3b", 0, 0, 0.5], ["O", "18f", 0.0135, 0.3644, 0.2341]], "relaxed_in": "r²SCAN", "starting_structure": "a calculated one from the Alexandria database"}, "values": {"band_gap_eV": 2.44, "gap_type": "indirect, but nearly direct", "valence_top_at": "near k = (0.43, −0.26, 0.33)", "conduction_bottom_at": "zone-boundary point k = (0, 0, 1.5)", "least_direct_gap_eV": 2.45, "least_direct_gap_at": "near k = (0.43, −0.26, 0.33)", "band_gap_with_spin_orbit_eV": 2.04, "gap_type_with_spin_orbit": "indirect", "least_direct_gap_with_spin_orbit_eV": 2.09}, "ground_state": {"method": "r²SCAN", "program": "dft", "energy_above_hull_meV_per_atom": 134, "band_gap_eV": 0.61, "band_gap_with_spin_orbit_eV": 0.39, "magnetic_order": "none", "kind_of_order_is_decided_in_this_method": false}, "notes_on_the_results": {"notes": ["The remaining notes are on the crystal's structure and ground state.", "The magnetic order is undecided, since the lowest states are too close to rank with confidence.", "In the search of magnetic orders, one start in a larger cell ended lower, in a structure of lower symmetry."]}, "run_times": {"this_property": ["HSE06 single point with band energies (10 atoms, 100 k-points, bands at 4 k-points): 55 s on 16 vCPUs (Intel Xeon).", "HSE06+SOC single point with band energies (10 atoms, 100 k-points, bands at 3 k-points): 4.2 min on 16 vCPUs (Intel Xeon).", "Together these used 81 vCPU-minutes."]}}